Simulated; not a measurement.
{"formula": "Rb2YBiTe4", "space_group": "P2/m", "property": "band gap", "method": {"name": "HSE06, without phonons or spin–orbit coupling, but for the values that name the coupling", "program": "dft", "known_error": "In our tests on 56 compounds of Tl, Pb or Bi, HSE06 without spin–orbit coupling missed the measured gap by 0.5 eV on average, and was usually too wide."}, "notes": ["The change that spin–orbit coupling makes to the gap is from HSE06 made self-consistent with it.", "In our tests on 16 gaps under 4 eV, HSE06 with the coupling was 0.2 eV narrower than measured on average, and it can be 1 eV narrower in an ionic crystal.", "Coordinates of k are in the reciprocal axes of the conventional cell."], "structure": {"cell": {"a": 7.885, "b": 4.522, "c": 8.824, "beta": 107.09}, "sites": [["Rb", "1a", 0, 0, 0], ["Rb", "1e", 0.5, 0.5, 0], ["Y", "1f", 0, 0.5, 0.5], ["Bi", "1g", 0.5, 0, 0.5], ["Te", "2m", 0.2301, 0, 0.7021], ["Te", "2n", 0.2607, 0.5, 0.2959]], "relaxed_in": "r²SCAN+rVV10", "starting_structure": "a calculated one from the Alexandria database"}, "values": {"band_gap_eV": 2.19, "gap_type": "indirect", "valence_top_at": "zone-boundary point k = (0, 0.5, 0.5)", "conduction_bottom_at": "zone-boundary point k = (0, 0, 0.5)", "least_direct_gap_eV": 2.25, "least_direct_gap_at": "zone-boundary point k = (0.5, 0, 0)", "band_gap_with_spin_orbit_eV": 1.49, "gap_type_with_spin_orbit": "indirect, but nearly direct", "least_direct_gap_with_spin_orbit_eV": 1.51}, "ground_state": {"method": "r²SCAN+rVV10", "program": "dft", "energy_above_hull_meV_per_atom": 3, "band_gap_eV": 1.93, "band_gap_with_spin_orbit_eV": 1.24, "magnetic_order": "none"}, "run_times": {"this_property": ["HSE06 single point with band energies, 2 runs (8 atoms): 18 s (12 k-points, bands at 3 k-points) and 38 s (45 k-points, bands at 9 k-points) on 16 vCPUs (Intel Xeon).", "HSE06+SOC single point with band energies (8 atoms, 12 k-points, bands at 3 k-points): 2.0 min on 16 vCPUs (Intel Xeon).", "Together these used 47 vCPU-minutes."]}}